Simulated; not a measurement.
{"formula": "CaMg14ZnO16", "space_group": "P4/mmm", "property": "band gap under pressure", "method": {"name": "r²SCAN, from cells of slightly less and more volume with the shape and atoms relaxed, at 0 K", "program": "dft", "known_error": "In our tests of r²SCAN on nine mostly stiff crystals without moments, the gap's dE/d ln V was on average 1.0 eV from the measured one and its dE/dP 7 meV per GPa, though a soft crystal's error per GPa can be many times that."}, "notes": ["The remaining notes are on the crystal's structure and ground state.", "The gap in r²SCAN is typically 20 to 30% too narrow, by our tests."], "values": {"gap_slope_with_pressure_meV_per_GPa": 43.3, "gap_slope_with_log_volume_eV": -7.03, "least_direct_gap_slope_with_log_volume_eV": null, "hydrostatic_bulk_modulus_GPa": 162}, "structure": {"cell": {"a": 8.498, "c": 4.274}, "sites": [["Ca", "1a", 0, 0, 0], ["Mg", "2f", 0, 0.5, 0], ["Mg", "4j", 0.2535, 0.2535, 0], ["Mg", "4m", 0.256, 0, 0.5], ["Mg", "4o", 0.2509, 0.5, 0.5], ["Zn", "1c", 0.5, 0.5, 0], ["O", "1b", 0, 0, 0.5], ["O", "1d", 0.5, 0.5, 0.5], ["O", "2e", 0, 0.5, 0.5], ["O", "4k", 0.2505, 0.2505, 0.5], ["O", "4l", 0.2636, 0, 0], ["O", "4n", 0.2497, 0.5, 0]], "relaxed_in": "r²SCAN", "starting_structure": "a calculated one from the Materials Project"}, "ground_state": {"method": "r²SCAN", "program": "dft", "energy_above_hull_meV_per_atom": 42, "band_gap_eV": 4.54, "magnetic_order": "none"}, "notes_on_the_results": {"notes": ["With 2% less and more volume (steps of 0.02 in ln V), and the shape and atoms relaxed, the pressure changes by +3.38 and −3.11 GPa, which is a bulk modulus of 162 GPa. Each 1% of volume changes a by 0.33% and c by 0.35%.", "The r²SCAN gap changes by +142 meV when squeezed and by −139 meV when stretched, so dE/d ln V is −7.03 eV and dE/dP is 43.3 meV per GPa.", "The least direct gap is given no slope, since the cell folds the bands of a smaller one."]}, "run_times": {"this_property": ["r²SCAN relaxation in a fixed cell, 5 runs (32 atoms, 108 k-points): from 10 s (1 step) to 14 s (2 steps) on 16 vCPUs (AMD EPYC), summing to 63 s.", "r²SCAN single point with band energies, 3 runs (32 atoms, 32 k-points, bands at 33 k-points): 8 to 13 s each on 16 vCPUs (AMD EPYC), summing to 31 s.", "Together these used 25 vCPU-minutes."]}}